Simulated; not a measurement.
{"material": "amorphous Co₇₅Hf₁₄B₁₁", "nominal_atomic_percent": {"B": 11.0, "Co": 75.0, "Hf": 14.0}, "how_its_cells_were_made": "The learned potential PET-OMat-S 1.0 cooled 4 melts of about 100 atoms (starting temperature 3600 to 4000 K) at 99 to 110 K/ps, with its pressure corrected to DFT's, to 45% of their starting temperature, and then to 300 K in a few ps. VASP, in r²SCAN at one k-point, with collinear spin from a ferromagnetic start, then relaxed each glass's atoms and volume at 0 K. So fast a quench leaves more disorder than a real glass has, and the composition may really crystallise or unmix.", "cell": "Number 2 of 4. One cell's values scatter about the glass's.", "atoms_in_the_cell": {"B": 11, "Co": 75, "Hf": 14}, "structure": {"method": "A learned potential's quench, relaxed in r²SCAN by VASP.", "cubic_cell_side_angstrom": 10.505, "positions_angstrom": {"B": [[5.75, 6.22, 7.29], [7.6, 9.86, 9.86], [1.52, 1.06, 5.98], [4.83, 1.31, 5.38], [6.74, 0.84, 1.9], [7.86, 1.81, 4.56], [1.62, 5.98, 3.83], [4.54, 4.67, 2.41], [4.3, 9.03, 7.16], [3.56, 9.08, 5.31], [7.13, 5.85, 3.61]], "Co": [[5.36, 2.79, 9.63], [4.6, 5.12, 6.09], [0.73, 8.48, 8.98], [1.05, 3.81, 2.81], [1.75, 7.99, 0.52], [4.72, 8.81, 3.47], [8.06, 10.27, 5.37], [0.6, 3.99, 0.09], [8.1, 4.2, 4.45], [8.2, 7.04, 1.99], [0.08, 4.89, 4.55], [0.53, 7.18, 5.3], [5.54, 2.54, 1.54], [8.17, 0.91, 0.53], [2.0, 8.23, 6.97], [6.95, 6.05, 5.67], [1.52, 9.69, 5.18], [3.91, 9.08, 0.84], [5.48, 9.94, 5.72], [0.32, 3.86, 8.08], [3.91, 7.08, 7.66], [1.0, 1.87, 9.51], [10.17, 9.39, 6.78], [2.0, 2.29, 7.49], [3.09, 2.59, 5.17], [6.21, 0.72, 3.86], [5.07, 6.13, 3.87], [7.52, 7.82, 10.29], [5.13, 7.6, 5.71], [7.79, 10.17, 7.54], [9.28, 2.53, 9.48], [4.73, 4.65, 0.36], [10.42, 6.74, 7.65], [3.58, 0.41, 4.12], [5.93, 0.59, 10.44], [7.45, 3.23, 0.2], [6.45, 8.26, 7.48], [3.34, 0.27, 6.65], [7.34, 1.57, 8.67], [1.8, 5.98, 9.11], [5.81, 6.53, 9.31], [7.88, 6.45, 8.16], [0.64, 2.96, 5.65], [7.39, 5.49, 0.06], [2.64, 3.67, 9.44], [8.63, 7.76, 6.27], [9.02, 4.71, 9.13], [6.72, 9.37, 1.51], [8.78, 2.75, 6.24], [0.49, 10.18, 2.94], [10.11, 0.66, 5.04], [1.4, 10.48, 7.99], [9.29, 5.12, 6.46], [3.14, 4.66, 3.98], [4.29, 4.97, 8.57], [10.14, 1.4, 7.39], [6.56, 4.67, 2.16], [7.69, 2.49, 2.54], [8.93, 6.48, 4.3], [8.56, 0.31, 3.03], [6.65, 1.59, 6.21], [9.68, 0.09, 9.28], [3.17, 9.1, 8.91], [8.91, 8.49, 8.69], [0.18, 6.79, 2.61], [9.66, 2.57, 3.83], [2.46, 0.15, 1.95], [1.44, 1.57, 3.82], [5.49, 8.89, 9.66], [4.73, 0.38, 2.02], [1.28, 10.26, 0.05], [3.04, 7.0, 5.06], [3.67, 7.0, 10.04], [5.42, 0.16, 8.06], [9.76, 8.79, 4.2]], "Hf": [[2.34, 5.55, 1.34], [6.96, 4.06, 7.63], [3.14, 2.68, 2.1], [2.04, 5.13, 6.56], [3.45, 0.99, 9.76], [9.46, 9.18, 1.15], [2.24, 8.28, 3.06], [5.48, 6.99, 1.5], [5.65, 3.44, 4.37], [7.1, 8.37, 4.0], [10.06, 6.55, 10.39], [9.2, 4.62, 2.08], [10.43, 1.76, 1.43], [4.41, 2.7, 7.29]]}}, "density": {"method": "The volume that VASP's r²SCAN gave after the learned potential's quench.", "known_error": "Against 31 measured amorphous metals it was 3% high on average, and its root-mean-square error in a change was 9%.", "g_per_cm3": 10.1}}